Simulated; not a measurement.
{"material": "P-43m Cu₃NbSe₄(110) on Ia-3 AgSbF₆(110)", "family": "junctions of semiconductors and insulators", "design": {"substrate": "AgSbF6", "film": "Cu3NbSe4", "fit": 1}, "method": "One abrupt interface between two stoichiometric slabs in vacuum, at 0 K, with the film strained to the substrate. Indices are on the axes of each space group's standard setting. Each crystal was relaxed beforehand in r²SCAN+rVV10 in VASP. The learned potential PET-MAD ranked its faces and endings, and with D3 chose the arrangement, and but for magnetic metals and some other magnets set the film's thinning and inner displacements and each slab's far face, which DFT holds as they are. r²SCAN+rVV10 in our DFT code (PAW, 480 eV, dipole correction) relaxed up to 6 Å on each side of the interface, and the same atoms of each slab alone, for up to three pairs of endings. The values are those of the pair with the highest work of separation less the cost of its two cuts, which is the potential's less what the bare slabs gain in DFT. Band edges are those of the unstrained bulk crystals in HSE06, plus any spin–orbit shift from r²SCAN in VASP, lined up by the atoms' potentials in each slab's middle, and followed to the interface along any field there.", "check_against_measurements": {"summary": "The valence offsets were compared with published measurements on 103 pairs, whatever face was measured, and the conduction offsets on 40, many of them derived from measured gaps. They were 0.91 and 0.93 eV off (root mean square). Half of the valence offsets were within 0.38 eV, but 19 missed by over 1 eV, and the worst by 3.9 eV. Sorted afterwards, those with a face that is said to be made neutral by a partly filled plane, or with a warning of a field, did no better than predicting no change, and those with a gap of over 6 eV were about 1.2 eV off. The work and the dipole are unchecked. About a fifth of the library was added after this comparison: most of its magnets, ordered alloys and semimetals, every crystal of over 24 atoms, and those with Pr, Nd or a noble gas.", "properties": {"valence offset": {"bar": "missed, with a mean error in a change of 0.92 eV, against a bar of 0.35 and 1.76 for predicting no change", "least_change_taken_as_resolved": "0.95 eV"}, "conduction offset": {"bar": "missed, with a mean error in a change of 0.70 eV, against a bar of 0.35 and 1.42 for predicting no change", "least_change_taken_as_resolved": "0.95 eV"}}}, "warnings": ["Only those faces of AgSbF₆ that have small cells were tried, so it may have one of lower energy.", "Nothing tests how far the two crystals would react in time, or whether this interface could be grown. Other faces, endings or oxygen contents can give very different values."], "caution": "Some of these results are doubtful; see the notes after them.", "substrate": {"formula": "AgSbF6", "space_group": "Ia-3", "lattice_lengths_A": [9.587, 9.587, 9.587], "face": "(110)", "cells_in_the_ending": 1, "outer_planes_before_relaxing": "F, F₂ at 0.5 Å, F₂ at 1.3 Å, Ag₂Sb₂F at 1.7 Å (the cut goes through a plane of F₃, and leaves it partly filled, with F)", "on_the_relaxed_bare_face": "each element's outermost atom lies at a depth of 0.0 Å for F, 1.8 Å for Sb and 2.0 Å for Ag", "hse06_gap_eV": 3.34, "r2scan_rvv10_gap_without_spin_orbit_coupling_eV": 2.0, "spin_orbit_coupling_included": true, "bare_ionisation_energy_eV": 9.08, "bare_electron_affinity_eV": 5.74}, "film": {"formula": "Cu3NbSe4", "space_group": "P-43m", "lattice_lengths_A": [5.622, 5.622, 5.622], "face": "(110)", "cells_in_the_ending": 1, "outer_planes_before_relaxing": "CuSe, CuNbSe₂ at 2.0 Å (the cut goes through a plane of Cu₂Se₂, and leaves it partly filled, with CuSe)", "on_the_relaxed_bare_face": "each element's outermost atom lies at a depth of 0.0 Å for Se, 0.5 Å for Cu and 2.0 Å for Nb", "note": "The lattice lengths are the unstrained crystal's, and the bare levels the strained film's.", "hse06_gap_eV": 2.15, "r2scan_rvv10_gap_without_spin_orbit_coupling_eV": 1.51, "spin_orbit_coupling_included": true, "bare_ionisation_energy_eV": 5.38, "bare_electron_affinity_eV": 3.23}, "fit": "3 cells of Cu₃NbSe₄(110) on 2 of AgSbF₆(110), with [1-11] along [001], in 130.0 Å² and 336 atoms; the film is strained by −1.6% and −1.6% in the plane and +1.2% along its normal", "values": {"valence_offset_eV": 2.85, "conduction_offset_eV": 1.66, "work_of_separation_J_per_m2": 0.31, "shortest_distance_across_A": 2.0, "interface_dipole_eV": -0.85, "alignment": "staggered (type II), with the lower conduction edge in AgSbF₆ and the higher valence edge in Cu₃NbSe₄"}, "standard_errors": {"valence_offset_eV": 0.2, "conduction_offset_eV": 0.2, "interface_dipole_eV": 0.2}, "definitions": {"valence_offset_eV": "The film's valence edge less the substrate's.", "conduction_offset_eV": "The film's conduction edge less the substrate's.", "work_of_separation_J_per_m2": "The energy to part the interface into two relaxed slabs, with the film still strained.", "shortest_distance_across_A": "The shortest distance between an atom of the substrate and one of the film.", "interface_dipole_eV": "How far joining raises the film's levels against the substrate's, from where a common vacuum level puts them.", "standard_errors": "Rough allowances for tied endings, a field in a slab, charge in r²SCAN's bands or a semimetal's gap on the k-mesh. They aren't statistical, and leave out the method's own error."}, "search": ["the learned potential PET-MAD, with D3's dispersion, relaxed 32 placings, and has a work of separation of 0.51 J/m² for this one", "AgSbF₆ ends, before relaxing and in one cell of its face, in F, F₂ at 0.5 Å, F₂ at 1.3 Å, Ag₂Sb₂F at 1.7 Å (the cut goes through a plane of F₃, and leaves it partly filled, with F)", "Cu₃NbSe₄ ends, before relaxing and in one cell of its face, in CuSe, CuNbSe₂ at 2.0 Å (the cut goes through a plane of Cu₂Se₂, and leaves it partly filled, with CuSe)"], "other_endings": [], "bonding": "shortest distance across 2.00 Å (Cu–F, the film's atom first); contacts within 1.17 times their covalent radii and 0.7 Å of both atoms' shortest: Cu–F 2.3 per nm² at 2.00–2.09 Å, Se–Ag 0.8 per nm² at 2.59 Å", "structure": {"cell_A": [[5.535, 7.828, 0.0], [-11.071, 7.828, 0.0], [0.0, 0.0, 60.48]], "symbols": "F F F F F F Ag Ag Sb Sb F F F F F F F F F F F F Ag Ag Sb Sb F F F F F F F F F F F F Ag Ag Sb Sb F F F F F F F F F F F F Ag Ag Sb Sb F F F F F F F F F F F F Ag Ag Sb Sb F F F F F F F F F F F F Ag Ag Sb Sb F F F F F F F F F F F F Ag Ag Sb Sb F F F F F F F F F F F F Ag Ag Sb Sb F F F F F F F F F F F F Ag Ag Sb Sb F F F F F F F F F F F F Ag Ag Sb Sb F F F F F F F F F F F F Ag Ag Sb Sb F F F F F F F F F F F F Ag Ag Sb Sb F F F F F F Se Cu Cu Nb Se Se Se Cu Cu Se Cu Nb Se Se Se Cu Cu Se Cu Nb Se Se Se Cu Cu Se Cu Nb Se Se Se Cu Cu Se Cu Nb Se Se Se Cu Cu Se Cu Nb Se Se Cu Se Se Cu Cu Nb Se Se Se Cu Cu Se Cu Nb Se Se Se Cu Cu Se Cu Nb Se Se Se Cu Cu Se Cu Nb Se Se Se Cu Cu Se Cu Nb Se Se Se Cu Cu Se Cu Nb Se Se Cu Se Se Cu Cu Nb Se Se Se Cu Cu Se Cu Nb Se Se Se Cu Cu Se Cu Nb Se Se Se Cu Cu Se Cu Nb Se Se Se Cu Cu Se Cu Nb Se Se Se Cu Cu Se Cu Nb Se Se Cu Se", "substrate_atoms": 192, "positions_from_the_learned_potential_A": [[0.07, 5.85, 7.18], [-5.54, 10.63, 7.55], [-6.1, 7.98, 7.96], [-2.18, 5.53, 8.65], [-0.12, 3.69, 8.78], [-3.86, 8.91, 8.86], [1.14, 1.67, 9.53], [3.84, 6.22, 9.21], [-5.69, 9.49, 9.02], [-0.3, 5.57, 8.99], [-7.52, 9.98, 9.25], [-0.41, 7.45, 9.29], [1.57, 5.63, 9.43], [-5.19, 10.87, 10.24], [-5.81, 8.3, 10.53], [-5.67, 15.02, 10.8], [-0.65, 5.33, 10.85], [1.64, 3.37, 11.14], [-7.21, 12.72, 11.36], [-0.57, 1.71, 11.96], [-9.28, 8.33, 12.2], [-7.17, 10.26, 12.31], [-1.69, 3.87, 12.45], [-6.9, 7.89, 12.66], [2.75, 3.93, 12.58], [5.53, 7.83, 12.59], [1.64, 5.46, 12.81], [3.73, 7.33, 12.94], [-5.0, 13.94, 13.18], [1.64, 2.94, 13.77], [-7.18, 12.29, 14.01], [-5.0, 10.12, 14.18], [0.14, 0.62, 14.37], [0.14, 7.11, 14.53], [-0.54, 4.49, 14.78], [-7.34, 9.72, 15.36], [-5.4, 7.92, 15.61], [1.8, 5.32, 15.72], [4.15, 5.87, 15.97], [1.38, 1.96, 15.97], [0.0, 5.87, 15.97], [-5.54, 9.79, 15.97], [-1.8, 6.43, 16.21], [-5.67, 11.65, 16.33], [-3.73, 9.85, 16.57], [0.54, 7.25, 17.16], [-0.14, 4.63, 17.4], [-8.44, 11.12, 17.56], [-6.08, 9.45, 17.76], [4.41, 7.28, 17.92], [-9.95, 8.8, 18.17], [2.23, 5.64, 18.75], [-6.5, 12.23, 19.0], [-1.64, 6.31, 19.11], [-6.92, 7.83, 19.36], [-1.38, 3.91, 19.36], [5.54, 7.83, 19.36], [2.77, 3.91, 19.36], [-3.89, 9.34, 19.6], [0.96, 3.42, 19.72], [-7.76, 10.02, 19.96], [4.41, 6.86, 20.55], [-9.95, 8.37, 20.79], [0.54, 6.21, 20.95], [2.91, 4.54, 21.15], [-5.4, 11.03, 21.31], [-6.08, 8.4, 21.56], [-1.87, 5.94, 22.27], [0.09, 4.15, 22.66], [-3.67, 9.18, 22.5], [1.55, 2.2, 22.38], [4.1, 5.94, 22.75], [-5.47, 9.76, 22.74], [-0.04, 6.06, 22.75], [-7.25, 10.33, 23.07], [-0.17, 7.93, 23.06], [1.76, 6.08, 23.4], [-4.89, 11.08, 23.99], [-5.58, 8.47, 24.16], [-5.79, 15.04, 24.49], [-0.53, 5.88, 24.62], [1.89, 2.85, 24.85], [-7.23, 12.59, 24.93], [-0.66, 1.49, 26.17], [-9.37, 8.03, 26.2], [-6.76, 10.2, 26.01], [-0.41, 3.63, 25.36], [1.24, 7.55, 25.8], [-8.12, 11.52, 26.22], [-5.65, 15.32, 26.35], [1.54, 5.01, 26.24], [3.59, 7.05, 26.62], [-5.05, 13.56, 26.73], [-9.1, 10.46, 27.46], [-7.14, 12.25, 27.63], [-0.01, 0.04, 28.26], [-8.23, 5.85, 7.18], [-2.77, 2.81, 7.55], [2.2, 7.98, 7.96], [-4.95, 13.36, 8.65], [-2.89, 11.51, 8.78], [-1.09, 1.08, 8.86], [-1.63, 9.5, 9.53], [-4.46, 6.22, 9.21], [2.61, 9.49, 9.02], [-3.07, 13.4, 8.99], [0.78, 9.98, 9.25], [-8.72, 7.45, 9.29], [-6.74, 5.63, 9.43], [-2.42, 3.04, 10.24], [2.5, 8.3, 10.53], [-2.9, 7.19, 10.8], [-3.42, 13.15, 10.85], [-1.13, 11.19, 11.14], [-4.44, 4.9, 11.36], [-3.34, 9.53, 11.96], [-0.97, 8.33, 12.2], [1.13, 10.26, 12.31], [-4.46, 11.7, 12.45], [1.4, 7.89, 12.66], [-5.55, 3.93, 12.58], [-2.77, 7.83, 12.59], [-6.66, 5.46, 12.81], [-4.57, 7.33, 12.94], [-2.23, 6.11, 13.18], [-1.12, 10.77, 13.77], [-4.41, 4.46, 14.01], [-2.23, 2.29, 14.18], [-2.63, 8.45, 14.37], [-8.16, 7.11, 14.53], [-3.31, 12.32, 14.78], [0.96, 9.72, 15.36], [2.91, 7.92, 15.61], [-6.5, 5.32, 15.72], [-4.15, 5.87, 15.97], [-1.38, 9.79, 15.97], [-2.77, 13.7, 15.97], [2.77, 9.79, 15.97], [-4.57, 14.25, 16.21], [-2.91, 3.82, 16.33], [-0.96, 2.02, 16.57], [-7.76, 7.25, 17.16], [-2.91, 12.46, 17.4], [-0.14, 11.12, 17.56], [2.23, 9.45, 17.76], [-3.89, 7.28, 17.92], [-1.64, 8.8, 18.17], [-6.08, 5.64, 18.75], [-3.73, 4.41, 19.0], [-4.41, 14.14, 19.11], [1.38, 7.83, 19.36], [-4.15, 11.74, 19.36], [-2.77, 7.83, 19.36], [0.0, 11.74, 19.36], [-1.12, 1.51, 19.6], [-1.8, 11.25, 19.72], [0.54, 10.02, 19.96], [-3.89, 6.86, 20.55], [-1.64, 8.37, 20.79], [-7.76, 6.21, 20.95], [-5.4, 4.54, 21.15], [-2.63, 3.2, 21.31], [2.23, 8.4, 21.56], [-4.67, 13.77, 22.12], [-2.82, 11.92, 22.38], [-0.93, 1.47, 22.56], [-1.27, 10.15, 22.3], [-4.29, 6.24, 22.77], [-2.76, 1.96, 22.74], [-8.4, 5.97, 22.72], [0.98, 10.32, 23.03], [-8.49, 7.83, 23.09], [-6.6, 5.92, 23.33], [-2.26, 3.33, 23.99], [2.67, 8.57, 24.22], [-2.87, 6.66, 25.75], [-3.46, 13.47, 24.5], [-1.35, 11.15, 24.63], [-4.53, 4.72, 24.62], [-3.24, 9.31, 26.16], [-0.89, 8.09, 26.95], [0.76, 10.15, 25.98], [-3.73, 11.64, 25.98], [-6.81, 7.89, 26.4], [-0.14, 11.83, 25.94], [-2.76, 7.8, 27.23], [-6.7, 5.61, 26.02], [-4.56, 7.51, 27.7], [-2.19, 6.34, 28.39], [-1.48, 11.2, 27.22], [-4.56, 4.68, 27.29], [-2.66, 9.0, 28.75], [-3.63, 9.16, 53.3], [-3.98, 4.44, 52.8], [-4.89, 13.2, 51.28], [-3.91, 10.61, 51.31], [-4.49, 6.02, 51.18], [-2.54, 12.59, 51.29], [0.23, 10.58, 49.25], [-2.09, 11.33, 49.29], [-3.9, 4.73, 49.23], [-3.42, 9.3, 49.29], [-6.7, 6.68, 47.25], [-0.24, 11.9, 47.25], [-2.59, 12.55, 47.25], [-4.35, 6.07, 47.25], [-1.62, 4.06, 45.24], [-3.94, 4.75, 45.24], [-2.09, 11.27, 45.24], [0.22, 10.58, 45.24], [-3.0, 7.99, 43.23], [-2.08, 5.38, 43.22], [-4.44, 6.03, 43.22], [-2.51, 12.59, 43.23], [0.23, 10.58, 41.21], [-2.09, 11.28, 41.22], [-3.94, 4.75, 41.21], [-1.62, 4.06, 41.21], [-6.7, 6.68, 39.2], [-0.24, 11.9, 39.2], [-2.59, 12.55, 39.2], [-4.35, 6.07, 39.2], [-1.62, 4.06, 37.19], [-3.94, 4.75, 37.19], [-2.09, 11.27, 37.19], [0.22, 10.58, 37.19], [-3.0, 7.99, 35.18], [-2.08, 5.38, 35.18], [-4.44, 6.03, 35.18], [-2.51, 12.59, 35.18], [0.28, 10.7, 33.31], [-2.07, 11.27, 33.12], [-3.91, 4.87, 33.15], [-1.61, 4.06, 33.17], [-6.75, 6.56, 31.04], [-5.59, 4.03, 31.15], [-2.49, 12.27, 30.94], [-4.37, 6.11, 31.15], [-1.63, 10.69, 29.36], [0.71, 10.38, 29.39], [-1.78, 3.95, 53.3], [3.4, 7.05, 52.8], [-3.04, 7.98, 51.28], [-2.06, 5.39, 51.31], [2.89, 8.63, 51.18], [-0.7, 7.37, 51.29], [2.08, 5.36, 49.25], [-0.25, 6.11, 49.29], [3.48, 7.34, 49.23], [-1.58, 4.08, 49.29], [0.69, 9.29, 47.25], [1.61, 6.68, 47.25], [-0.75, 7.34, 47.25], [3.03, 8.68, 47.25], [-5.31, 14.49, 45.24], [3.44, 7.36, 45.24], [-0.25, 6.05, 45.24], [2.07, 5.36, 45.24], [-1.16, 2.77, 43.23], [5.3, 7.98, 43.22], [2.94, 8.64, 43.22], [-0.66, 7.37, 43.23], [2.07, 5.36, 41.21], [-0.25, 6.06, 41.22], [3.44, 7.36, 41.21], [-5.31, 14.5, 41.21], [0.69, 9.29, 39.2], [1.61, 6.68, 39.2], [-0.75, 7.34, 39.2], [3.03, 8.68, 39.2], [-5.31, 14.49, 37.19], [3.44, 7.36, 37.19], [-0.25, 6.05, 37.19], [2.07, 5.36, 37.19], [-1.16, 2.77, 35.18], [5.3, 7.98, 35.18], [2.94, 8.64, 35.18], [-0.66, 7.37, 35.18], [2.08, 5.28, 33.18], [-0.2, 6.01, 33.26], [3.45, 7.27, 33.21], [-5.29, 14.47, 33.19], [0.92, 9.3, 31.49], [1.55, 6.67, 31.22], [-0.75, 7.54, 31.5], [3.14, 8.49, 31.19], [-0.56, 6.22, 29.57], [1.53, 5.3, 29.23], [-5.47, 14.38, 53.3], [-5.82, 9.66, 52.8], [-1.2, 2.76, 51.28], [-0.22, 0.17, 51.31], [-6.34, 11.24, 51.18], [1.15, 2.15, 51.29], [-7.15, 7.97, 49.25], [-9.47, 8.72, 49.29], [-5.74, 9.94, 49.23], [-5.27, 14.52, 49.29], [2.53, 4.07, 47.25], [-7.62, 9.29, 47.25], [1.1, 2.12, 47.25], [-6.2, 11.29, 47.25], [-3.47, 9.28, 45.24], [-5.78, 9.97, 45.24], [-9.48, 8.66, 45.24], [-7.16, 7.97, 45.24], [-4.85, 13.21, 43.23], [-3.93, 10.59, 43.22], [-6.28, 11.25, 43.22], [1.18, 2.16, 43.23], [-7.16, 7.97, 41.21], [-9.47, 8.67, 41.22], [-5.79, 9.97, 41.21], [-3.47, 9.28, 41.21], [2.53, 4.07, 39.2], [-7.62, 9.29, 39.2], [1.1, 2.12, 39.2], [-6.2, 11.29, 39.2], [-3.47, 9.28, 37.19], [-5.78, 9.97, 37.19], [-9.48, 8.66, 37.19], [-7.16, 7.97, 37.19], [-4.85, 13.21, 35.18], [-3.93, 10.59, 35.18], [-6.28, 11.25, 35.18], [1.18, 2.16, 35.18], [-7.14, 7.93, 33.05], [-9.43, 8.64, 33.17], [-5.84, 10.0, 33.11], [-3.49, 9.28, 33.17], [2.39, 4.02, 31.12], [-7.65, 9.24, 31.04], [1.03, 2.05, 31.18], [-6.32, 11.26, 31.08], [-9.55, 8.57, 29.29], [-7.37, 7.8, 29.06]], "relaxed_positions_A": [[0.07, 5.85, 7.18], [-5.54, 10.63, 7.55], [-6.1, 7.98, 7.96], [-2.18, 5.53, 8.65], [-0.12, 3.69, 8.78], [-3.86, 8.91, 8.86], [1.14, 1.67, 9.53], [3.84, 6.22, 9.21], [-5.69, 9.49, 9.02], [-0.3, 5.57, 8.99], [-7.52, 9.98, 9.25], [-0.41, 7.45, 9.29], [1.57, 5.63, 9.43], [-5.19, 10.87, 10.24], [-5.81, 8.3, 10.53], [-5.67, 15.02, 10.8], [-0.65, 5.33, 10.85], [1.64, 3.37, 11.14], [-7.21, 12.72, 11.36], [-0.57, 1.71, 11.96], [-9.28, 8.33, 12.2], [-7.17, 10.26, 12.31], [-1.69, 3.87, 12.45], [-6.9, 7.89, 12.66], [2.75, 3.93, 12.58], [5.53, 7.83, 12.59], [1.64, 5.46, 12.81], [3.73, 7.33, 12.94], [-5.0, 13.94, 13.18], [1.64, 2.94, 13.77], [-7.18, 12.29, 14.01], [-5.0, 10.12, 14.18], [0.14, 0.62, 14.37], [0.14, 7.11, 14.53], [-0.54, 4.49, 14.78], [-7.34, 9.72, 15.36], [-5.4, 7.92, 15.61], [1.8, 5.32, 15.72], [4.15, 5.87, 15.97], [1.38, 1.96, 15.97], [0.0, 5.87, 15.97], [-5.54, 9.79, 15.97], [-1.8, 6.43, 16.21], [-5.67, 11.65, 16.33], [-3.73, 9.85, 16.57], [0.54, 7.25, 17.16], [-0.14, 4.63, 17.4], [-8.44, 11.12, 17.56], [-6.08, 9.45, 17.76], [4.41, 7.28, 17.92], [-9.95, 8.8, 18.17], [2.23, 5.64, 18.75], [-6.5, 12.23, 19.0], [-1.64, 6.31, 19.11], [-6.92, 7.83, 19.36], [-1.38, 3.91, 19.36], [5.54, 7.83, 19.36], [2.77, 3.91, 19.36], [-3.89, 9.34, 19.6], [0.96, 3.42, 19.72], [-7.76, 10.02, 19.96], [4.41, 6.86, 20.55], [-9.95, 8.37, 20.79], [0.54, 6.21, 20.95], [2.91, 4.54, 21.15], [-5.4, 11.03, 21.31], [-6.08, 8.4, 21.56], [-1.87, 5.93, 22.25], [0.08, 4.14, 22.6], [-3.68, 9.18, 22.47], [1.52, 2.19, 22.42], [4.1, 5.96, 22.77], [-5.47, 9.76, 22.75], [-0.04, 6.04, 22.76], [-7.25, 10.33, 23.04], [-0.18, 7.9, 23.05], [1.76, 6.06, 23.38], [-4.87, 11.07, 23.98], [-5.58, 8.46, 24.14], [-5.78, 15.04, 24.47], [-0.55, 5.84, 24.6], [1.8, 3.0, 24.73], [-7.19, 12.58, 24.87], [-0.69, 1.49, 26.09], [-9.37, 8.06, 26.11], [-6.92, 10.13, 25.86], [-0.49, 3.73, 25.66], [1.28, 7.61, 25.98], [-8.16, 11.54, 26.13], [-5.63, 15.34, 26.33], [1.59, 5.12, 26.18], [3.62, 7.04, 26.58], [-5.02, 13.59, 26.71], [-9.23, 10.52, 27.32], [-7.1, 12.16, 27.54], [0.0, 0.07, 28.22], [-8.23, 5.85, 7.18], [-2.77, 2.81, 7.55], [2.2, 7.98, 7.96], [-4.95, 13.36, 8.65], [-2.89, 11.51, 8.78], [-1.09, 1.08, 8.86], [-1.63, 9.5, 9.53], [-4.46, 6.22, 9.21], [2.61, 9.49, 9.02], [-3.07, 13.4, 8.99], [0.78, 9.98, 9.25], [-8.72, 7.45, 9.29], [-6.74, 5.63, 9.43], [-2.42, 3.04, 10.24], [2.5, 8.3, 10.53], [-2.9, 7.19, 10.8], [-3.42, 13.15, 10.85], [-1.13, 11.19, 11.14], [-4.44, 4.9, 11.36], [-3.34, 9.53, 11.96], [-0.97, 8.33, 12.2], [1.13, 10.26, 12.31], [-4.46, 11.7, 12.45], [1.4, 7.89, 12.66], [-5.55, 3.93, 12.58], [-2.77, 7.83, 12.59], [-6.66, 5.46, 12.81], [-4.57, 7.33, 12.94], [-2.23, 6.11, 13.18], [-1.12, 10.77, 13.77], [-4.41, 4.46, 14.01], [-2.23, 2.29, 14.18], [-2.63, 8.45, 14.37], [-8.16, 7.11, 14.53], [-3.31, 12.32, 14.78], [0.96, 9.72, 15.36], [2.91, 7.92, 15.61], [-6.5, 5.32, 15.72], [-4.15, 5.87, 15.97], [-1.38, 9.79, 15.97], [-2.77, 13.7, 15.97], [2.77, 9.79, 15.97], [-4.57, 14.25, 16.21], [-2.91, 3.82, 16.33], [-0.96, 2.02, 16.57], [-7.76, 7.25, 17.16], [-2.91, 12.46, 17.4], [-0.14, 11.12, 17.56], [2.23, 9.45, 17.76], [-3.89, 7.28, 17.92], [-1.64, 8.8, 18.17], [-6.08, 5.64, 18.75], [-3.73, 4.41, 19.0], [-4.41, 14.14, 19.11], [1.38, 7.83, 19.36], [-4.15, 11.74, 19.36], [-2.77, 7.83, 19.36], [0.0, 11.74, 19.36], [-1.12, 1.51, 19.6], [-1.8, 11.25, 19.72], [0.54, 10.02, 19.96], [-3.89, 6.86, 20.55], [-1.64, 8.37, 20.79], [-7.76, 6.21, 20.95], [-5.4, 4.54, 21.15], [-2.63, 3.2, 21.31], [2.23, 8.4, 21.56], [-4.65, 13.75, 22.1], [-2.81, 11.91, 22.34], [-0.93, 1.44, 22.52], [-1.26, 10.12, 22.34], [-4.25, 6.32, 22.86], [-2.74, 1.96, 22.75], [-8.4, 5.95, 22.72], [1.0, 10.32, 23.01], [-8.5, 7.81, 23.07], [-6.6, 5.93, 23.3], [-2.19, 3.29, 23.99], [2.66, 8.54, 24.19], [-2.93, 6.71, 25.63], [-3.45, 13.43, 24.49], [-1.33, 11.16, 24.59], [-4.53, 4.7, 24.57], [-3.35, 9.3, 26.11], [-0.94, 8.16, 26.73], [0.78, 10.16, 25.92], [-3.73, 11.65, 26.07], [-6.8, 7.9, 26.6], [-0.13, 11.82, 25.92], [-2.77, 7.81, 27.15], [-6.66, 5.63, 25.97], [-4.54, 7.46, 27.66], [-2.1, 6.35, 28.23], [-1.49, 11.21, 27.16], [-4.52, 4.68, 27.24], [-2.63, 8.99, 28.66], [-3.62, 9.15, 53.33], [-3.97, 4.43, 52.83], [-4.88, 13.18, 51.31], [-3.91, 10.6, 51.34], [-4.49, 6.01, 51.2], [-2.54, 12.58, 51.32], [0.24, 10.57, 49.28], [-2.09, 11.31, 49.31], [-3.89, 4.71, 49.25], [-3.42, 9.29, 49.32], [-6.69, 6.67, 47.28], [-0.23, 11.89, 47.27], [-2.59, 12.54, 47.27], [-4.35, 6.06, 47.28], [-1.62, 4.05, 45.26], [-3.94, 4.74, 45.26], [-2.09, 11.26, 45.26], [0.23, 10.57, 45.26], [-3.0, 7.98, 43.25], [-2.08, 5.36, 43.25], [-4.43, 6.02, 43.25], [-2.5, 12.58, 43.25], [0.23, 10.57, 41.24], [-2.09, 11.26, 41.24], [-3.94, 4.74, 41.24], [-1.62, 4.05, 41.24], [-6.69, 6.67, 39.23], [-0.23, 11.89, 39.23], [-2.59, 12.54, 39.22], [-4.35, 6.06, 39.23], [-1.62, 4.05, 37.21], [-3.94, 4.74, 37.22], [-2.09, 11.26, 37.21], [0.23, 10.57, 37.21], [-3.0, 7.98, 35.2], [-2.08, 5.36, 35.2], [-4.43, 6.02, 35.2], [-2.5, 12.58, 35.2], [0.29, 10.68, 33.31], [-2.05, 11.24, 33.16], [-3.91, 4.87, 33.16], [-1.61, 4.05, 33.19], [-6.76, 6.56, 31.11], [-5.61, 4.03, 31.16], [-2.52, 12.28, 31.01], [-4.37, 6.11, 31.15], [-1.69, 10.67, 29.47], [0.63, 10.37, 29.37], [-1.78, 3.93, 53.33], [3.41, 7.04, 52.83], [-3.04, 7.97, 51.31], [-2.06, 5.38, 51.34], [2.89, 8.62, 51.2], [-0.69, 7.36, 51.32], [2.08, 5.35, 49.28], [-0.24, 6.1, 49.31], [3.49, 7.32, 49.25], [-1.58, 4.07, 49.32], [0.69, 9.28, 47.28], [1.61, 6.67, 47.27], [-0.74, 7.32, 47.27], [3.03, 8.67, 47.28], [-5.31, 14.48, 45.26], [3.44, 7.35, 45.26], [-0.25, 6.04, 45.26], [2.07, 5.35, 45.26], [-1.16, 2.76, 43.25], [5.3, 7.97, 43.25], [2.95, 8.63, 43.25], [-0.66, 7.36, 43.25], [2.07, 5.35, 41.24], [-0.25, 6.04, 41.24], [3.44, 7.35, 41.24], [-5.31, 14.48, 41.24], [0.69, 9.28, 39.23], [1.61, 6.67, 39.23], [-0.74, 7.32, 39.22], [3.03, 8.67, 39.23], [-5.31, 14.48, 37.21], [3.44, 7.35, 37.22], [-0.25, 6.04, 37.21], [2.07, 5.35, 37.21], [-1.16, 2.76, 35.2], [5.3, 7.97, 35.2], [2.95, 8.63, 35.2], [-0.66, 7.36, 35.2], [2.08, 5.28, 33.19], [-0.2, 6.01, 33.27], [3.46, 7.27, 33.22], [-5.28, 14.46, 33.21], [0.88, 9.29, 31.48], [1.55, 6.66, 31.22], [-0.78, 7.5, 31.47], [3.12, 8.51, 31.21], [-0.51, 6.23, 29.55], [1.58, 5.31, 29.2], [-5.47, 14.37, 53.33], [-5.82, 9.65, 52.83], [-1.19, 2.75, 51.31], [-0.22, 0.16, 51.34], [-6.34, 11.23, 51.2], [1.15, 2.14, 51.32], [-7.14, 7.96, 49.28], [-9.47, 8.71, 49.31], [-5.74, 9.93, 49.25], [-5.27, 14.51, 49.32], [2.53, 4.06, 47.28], [-7.61, 9.28, 47.27], [1.1, 2.1, 47.27], [-6.19, 11.28, 47.28], [-3.46, 9.26, 45.26], [-5.78, 9.96, 45.26], [-9.47, 8.65, 45.26], [-7.15, 7.96, 45.26], [-4.85, 13.2, 43.25], [-3.92, 10.58, 43.25], [-6.28, 11.24, 43.25], [1.19, 2.14, 43.25], [-7.15, 7.96, 41.24], [-9.47, 8.65, 41.24], [-5.78, 9.96, 41.24], [-3.46, 9.27, 41.24], [2.53, 4.06, 39.23], [-7.61, 9.28, 39.23], [1.1, 2.1, 39.22], [-6.19, 11.28, 39.23], [-3.46, 9.26, 37.21], [-5.78, 9.96, 37.22], [-9.47, 8.65, 37.21], [-7.15, 7.96, 37.21], [-4.85, 13.2, 35.2], [-3.92, 10.58, 35.2], [-6.28, 11.24, 35.2], [1.19, 2.14, 35.2], [-7.13, 7.93, 33.09], [-9.43, 8.63, 33.2], [-5.82, 10.0, 33.12], [-3.48, 9.27, 33.19], [2.4, 4.02, 31.14], [-7.66, 9.24, 31.07], [1.01, 2.06, 31.24], [-6.32, 11.24, 31.09], [-9.6, 8.51, 29.43], [-7.44, 7.75, 29.11]], "largest_force_eV_per_A": 0.068}, "notes_on_the_results": {"warnings": ["The slab of AgSbF₆ carries a field, by which its levels are put 0.17 eV lower at the interface than in its middle. The values are less sure for that.", "AgSbF₆'s bare levels, and so the dipole, are those of its partly filled plane, and may be far from a real surface's. So may the line-up, where the crystals hardly bond.", "Cu₃NbSe₄'s bare levels, and so the dipole, are those of its partly filled plane, and may be far from a real surface's. So may the line-up, where the crystals hardly bond.", "In r²SCAN's narrower gaps the two crystals' bands overlap, so charge that passes between them may make the offsets too small.", "The joined cell has rearranged, moving an atom of F in AgSbF₆ by 1.5 Å, and another search could end elsewhere.", "AgSbF₆ relaxed to a volume 6% under that of the measured structure from which it started."]}, "run_times": ["structure search with the learned potential PET-MAD and D3 (336 atoms): 1,675 s on 16 vCPUs (AMD EPYC).", "r²SCAN+rVV10 potentials and edges of a bulk crystal in our DFT code, 2 runs (8 to 32 atoms): 6 to 9 s each on 16 vCPUs (AMD EPYC).", "HSE06 band edges of a bulk crystal in our DFT code (32 atoms): 10 s on 60 vCPUs (AMD EPYC).", "HSE06 band edges of a bulk crystal in our DFT code (8 atoms): 23 s on 16 vCPUs (AMD EPYC).", "r²SCAN+rVV10 relaxation of a slab in our DFT code (336 atoms): 1,205 s on 60 vCPUs (Intel Xeon).", "r²SCAN+rVV10 single point of a slab in our DFT code (336 atoms): 333 s on 60 vCPUs (Intel Xeon).", "r²SCAN+rVV10 relaxation of a slab in our DFT code, 2 runs (144 to 192 atoms): 243 to 863 s each on 16 vCPUs (Intel Xeon).", "r²SCAN+rVV10 single point of a slab in our DFT code, 2 runs (144 to 192 atoms): 102 to 171 s each on 16 vCPUs (Intel Xeon).", "r²SCAN+rVV10 relaxation of a slab in our DFT code, with no result as it stopped with an error, 2 runs: 817 to 1,552 s each on 16 vCPUs (Intel Xeon).", "r²SCAN+rVV10 single point of a slab in our DFT code, with no result as it stopped with an error, 2 runs: 588 to 768 s each on 16 vCPUs (Intel Xeon)."]}